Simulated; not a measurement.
{"formula": "Cu2Au5In", "space_group": "I4/mmm", "property": "Mössbauer parameters", "of": {"nucleus": "197Au"}, "method": {"name": "r²SCAN", "program": "dft", "known_error": "Those of linear gold(I) were 11 to 38% too small, and those of square-planar gold(III) up to 1.9 mm/s off, most of all where the measured one is near zero."}, "notes": ["Spin–orbit coupling is left out, which can move the gradients at and beside Au and In. In our tests it moved some heavy elements' by next to nothing, and Bi's in Bi₂Se₃ by over half."], "values": {"sites": {"Au1": {"isomer_shift_mm_per_s": null, "quadrupole_splitting_mm_per_s": -0.59, "Vzz_1e21_V_per_m2": -5.52, "asymmetry": 0, "Vzz_axis": "along c"}, "Au2": {"isomer_shift_mm_per_s": null, "quadrupole_splitting_mm_per_s": 0.95, "Vzz_1e21_V_per_m2": 8.92, "asymmetry": 0.21, "Vzz_axis": "at 13° to its shortest bond (to In)"}}}, "structure": {"cell": {"a": 5.731, "c": 8.07}, "sites": [["Cu", "4c", 0, 0.5, 0], ["Au", "2a", 0, 0, 0], ["Au", "8f", 0.25, 0.25, 0.25], ["In", "2b", 0, 0, 0.5]], "relaxed_in": "r²SCAN", "starting_structure": "a calculated one from the Alexandria database"}, "ground_state": {"method": "r²SCAN", "program": "dft", "energy_above_hull_meV_per_atom": 49, "magnetic_order": "none"}, "notes_on_the_results": {"notes": ["The parameters are for atoms at rest. Velocities are for the γ ray of 77.3 keV. The splitting has the sign of eQVzz, for the ground level's tabulated quadrupole moment Q of +547 mb (Stone, IAEA, INDC(NDS)-0833, 2021). A site's number counts its element's sites in the structure's order.", "At Au1 the isomer shift comes out as −0.34 mm/s.", "At Au2 the isomer shift comes out as +0.69 mm/s.", "By Löwdin's projections in the DFT code, Au1's d orbitals hold 9.78 electrons, and dxy + dx²−y² − (dxz + dyz)/2 − dz² is +0.01, with z along the axis of Vzz; Au2's d orbitals hold 9.73 electrons, and dxy + dx²−y² − (dxz + dyz)/2 − dz² is +0.04, with z along the axis of Vzz. These counts move charge from anions to cations, so they compare only between sites with like neighbours, and to about 0.03 electron. A positive imbalance makes Vzz more positive, but uneven p orbitals, which aren't counted, often outweigh it.", "The isomer shift is against a source in Pt, from the density at the nucleus by a straight line that is fitted to the measured shifts of 12 sites. It misses those by nearly a fifth of their range, so the shift isn't given as a value."]}, "run_times": {"this_property": ["r²SCAN single point with electric field gradients (8 atoms, 14×14×14 k-mesh): 1.7 min on 4 vCPUs (Intel Xeon).", "r²SCAN single point with electric field gradients on a coarser k-mesh as a check (8 atoms, 11×11×11 k-mesh): 20 s on 4 vCPUs (Intel Xeon).", "r²SCAN single point (8 atoms, 9×9×9 k-mesh): 25 s on 4 vCPUs (AMD EPYC).", "Together these used 9.9 vCPU-minutes."]}}